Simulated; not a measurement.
{"formula": "Ag2NiCoF7", "space_group": "Imma", "property": "relaxed structure and formation energy", "method": {"name": "r²SCAN+U (U = 2.4 eV on Ni and 2.3 eV on Co)", "program": "dft", "known_error": "On oxides and halides with a U in our tests, it missed measured formation enthalpies by 0.03 eV per atom and volumes by 1% on average. Its competing phases and elements may have used any of our builds. Put on one zero, their energies agreed within 0.13 meV per atom in nine of ten, but about one magnetic run in fifty ended in another state."}, "notes": ["A learned potential took the relaxation's first steps, and DFT finished it. No distortion of lower symmetry was looked for, except any that an order of spins or orbitals brings, so the crystal may be unstable against one.", "The hull is built from a list of measured and predicted phases of these elements, in the same method. Most of those were relaxed by a learned potential and then loosely by DFT, which in a few left the potential's cell as it was.", "The energies of the metals with a U, and of O₂, F₂ and Cl₂, each have a shift that is fitted to measured formation enthalpies.", "In our tests on fluorides of Cr and Co, the method favoured the metal's higher valence by about 0.2 eV per metal atom, which bears on the energy above the hull.", "A label such as Ag1 counts that element's sites, in the structure's order.", "The formation energy is relative to fcc Ag, Ni's fitted energy, Co's fitted energy and F₂'s fitted energy.", "Our list of phases has no other structure of this formula, so none was compared.", "In our tests on five chlorides and bromides, the gap in r²SCAN with a U was up to 1.5 eV too narrow. We have tested no fluoride, whose gap may be several eV too narrow.", "r²SCAN+U can choose the wrong magnetic order, or give one to a crystal that really has none."], "caution": "Some of these results are doubtful; see the notes after them.", "structure": {"cell": {"a": 7.311, "b": 10.306, "c": 7.546}, "sites": [["Ag", "4a", 0, 0, 0], ["Ag", "4c", 0.25, 0.25, 0.25], ["Ni", "4d", 0.25, 0.25, 0.75], ["Co", "4b", 0, 0, 0.5], ["F", "4e", 0, 0.25, 0.8502], ["F", "8h", 0, 0.0925, 0.2773], ["F", "16j", 0.194, 0.1158, 0.5674]], "relaxed_in": "r²SCAN+U (U = 2.4 eV on Ni and 2.3 eV on Co)", "before_relaxation": {"source": "a guess, made by putting other elements into another crystal's structure, and relaxing or resizing it with learned potentials", "space_group": "Imma", "cell": {"a": 7.156, "b": 10.046, "c": 7.578}, "sites": [["Ag", "4a", 0, 0, 0], ["Ag", "4c", 0.25, 0.25, 0.25], ["Ni", "4d", 0.25, 0.25, 0.75], ["Co", "4b", 0, 0, 0.5], ["F", "4e", 0, 0.25, 0.8574], ["F", "8h", 0, 0.0868, 0.2851], ["F", "16j", 0.1902, 0.114, 0.5674]]}}, "values": {"formation_energy_eV_per_atom": -1.865, "energy_above_hull_meV_per_atom": 0, "band_gap_eV": 0.54, "gap_is_direct": true, "least_direct_gap_eV": 0.54, "density_g_per_cm3": 5.45, "volume_Å3_per_atom": 12.92, "magnetic_order": "ferrimagnetic", "kind_of_order_is_decided_in_this_method": true, "net_moment_μB_per_formula_unit": 2.0, "dimensions_of_bonding": 3, "is_polar": false, "nearest_neighbours_Å": {"Co–F": 1.92, "Ni–F": 1.98, "Ag–F": 2.3}, "neighbours": {"Ag1": "8 F (2 at 2.30, 4 at 2.59 and 2 at 2.81 Å, the nearest two 180° apart) [AgF₈ hexagonal bipyramid]", "Ag2": "8 F (4 at 2.45 and 4 at 2.80 Å)", "Ni": "6 F (2 at 1.98 and 4 at 1.99 Å) [NiF₆ octahedron, angles 86 to 94°]", "Co": "6 F (4 at 1.92 and 2 at 1.93 Å) [CoF₆ octahedron, angles 85 to 95°]", "F1": "2 Ni at 1.98 Å (135° apart) and 2 Ag at 2.81 Å", "F2": "1 Co at 1.93 Å and 3 Ag (1 at 2.30 and 2 at 2.45 Å)", "F3": "1 Co at 1.92 Å, 1 Ni at 1.99 Å (Co–F–Ni 140°) and 2 Ag at 2.59 and 2.80 Å"}, "shortest_distances_of_other_pairs_Å": {"Ag–Ag": 3.66, "Ag–Co": 3.66, "Ni–Ni": 3.66, "Ag–Ni": 3.68, "Ni–Co": 3.68}, "lowest_mixture_of_other_formulas": [{"formula": "AgCoF4", "space_group": "P2_1/c", "share_of_atoms": 0.545, "formation_energy_eV_per_atom": -1.86, "structure_is_by_analogy": true}, {"formula": "AgNiF3", "space_group": "Pnma", "share_of_atoms": 0.455, "formation_energy_eV_per_atom": -1.867, "structure_is_from": "our own calculations"}], "energy_above_that_mixture_meV_per_atom": -1}, "notes_on_the_results": {"notes": ["Occupations of the d shells' natural orbitals, out of 1 for each spin, with U = 2.3 eV on Co and 2.4 eV on Ni: Ni, majority 1.00 × 3, 0.99 × 2 and minority 1.00 × 3, 0.11, 0.10; Co, majority 1.00 × 3, 0.99 × 2 and minority 1.00, 0.31, 0.25, 0.13, 0.10.", "The electrons with a U may settle in several states, and this is the lowest that a search found in this cell. The orbitals with a U have less symmetry than the starting structure, and the atoms were free to follow.", "The band gap is direct, at the zone-boundary point k = (0.5, 0, 0.5). Both edges of the gap belong to the minority spin. Here k is in the reciprocal axes of the conventional cell."]}, "run_times": {"relaxation_and_ground_state": ["The learned potential PET-OMat, first guess at the structure, which DFT may not use (22 atoms): 8 s on 4 vCPUs (AMD EPYC).", "r²SCAN+U single point, 5 runs (22 atoms): from 16 s (45 k-points, light settings) to 59 s (3×3×3 k-mesh, spin-polarised) on 4 vCPUs (AMD EPYC), summing to 2.6 min.", "r²SCAN+U single point, 24 runs (spin-polarised): from 9 s (22 atoms, 48 k-points, light settings) to 3.1 min (44 atoms, 24 k-points, light settings) on 16 vCPUs, summing to 19 min.", "r²SCAN+U search for the lowest filling of the orbitals, 2 runs (22 atoms, 2×2×2 k-mesh, spin-polarised, light settings): 5.7 to 13 min each on 4 vCPUs (AMD EPYC).", "r²SCAN+U search for the lowest filling of the orbitals (22 atoms, 2×2×2 k-mesh, spin-polarised, light settings): 18 s on 16 vCPUs (Intel Xeon).", "r²SCAN+U relaxation, 11 runs (22 atoms, spin-polarised): from 27 s (45 k-points, 5 steps) to 91 s (5×5×5 k-mesh, 2 steps) on 16 vCPUs, summing to 9.2 min.", "r²SCAN+U single point with band energies, 2 runs (22 atoms, 5×5×5 k-mesh, spin-polarised): 49 s (bands at 134 k-points) and 2.7 min (bands at 30 k-points) on 16 vCPUs (Intel Xeon).", "Together these used 9.9 vCPU-hours."]}}